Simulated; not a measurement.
{"formula": "RhIrGa2", "space_group": "Fm-3m", "property": "relaxed structure and formation energy", "method": {"name": "r²SCAN", "program": "our DFT code", "known_error": "On alloys and other crystals with few anions or none in our tests, it missed measured formation enthalpies by 0.05 eV per atom and volumes by 1.5% on average. Its competing phases and elements may have used one too. Put on one zero, their energies agreed within 0.13 meV per atom in nine of ten, but about one magnetic run in fifty ended in another state."}, "notes": ["A learned potential took the relaxation's first steps, and DFT finished it. No distortion of lower symmetry was looked for, except any that an order of spins or orbitals brings, so the crystal may be unstable against one.", "The values with spin–orbit coupling rest on a further run, with no atom moved. All the others leave it out. In our tests on six compounds, our DFT code and VASP differed by 0.01 eV per atom on average in the coupling's effect on the formation energy.", "The hull is built from a list of measured and predicted phases of these elements, in the same method. Most of those were relaxed by a learned potential and then loosely by DFT, which in a few left the potential's cell as it was.", "In our tests the cohesive energies of 22 transition metals missed by 0.4 eV per atom on average, and a compound carries its elements' errors in proportion.", "The states at the Fermi level are averaged over about 0.1 eV.", "The formation energy is relative to fcc Rh, fcc Ir and α-Ga.", "Our list of phases has no other structure of this formula, so none was compared.", "The relaxed crystal is itself among the listed phases, one from the Materials Project."], "values": {"formation_energy_eV_per_atom": -0.586, "energy_above_hull_meV_per_atom": 0, "cohesive_energy_eV_per_atom": 5.15, "band_gap_eV": 0.0, "states_at_fermi_level_per_eV_per_atom": 0.39, "unenhanced_sommerfeld_coefficient_mJ_per_K2_per_mol_of_atoms": 0.93, "density_g_per_cm3": 13.16, "volume_Å3_per_atom": 13.71, "magnetic_order": "none", "formation_energy_with_spin_orbit_eV_per_atom": -0.571, "band_gap_with_spin_orbit_eV": 0.0, "states_at_fermi_level_with_spin_orbit_per_eV_per_atom": 0.4, "dimensions_of_bonding": 3, "is_polar": false, "nearest_neighbours_Å": {"Ir–Ga": 2.61, "Rh–Ga": 2.61}, "neighbours": {"Rh": "8 Ga at 2.61 Å and 6 Ir at 3.02 Å", "Ir": "8 Ga at 2.61 Å and 6 Rh at 3.02 Å", "Ga": "4 Ir at 2.61 Å, 4 Rh at 2.61 Å and 6 Ga at 3.02 Å"}, "lowest_mixture_of_other_formulas": [{"formula": "Rh5IrGa6", "space_group": "Immm", "share_of_atoms": 0.6, "formation_energy_eV_per_atom": -0.681, "structure_is_from": "Alexandria"}, {"formula": "IrGa", "space_group": "C2/m", "share_of_atoms": 0.4, "formation_energy_eV_per_atom": -0.441, "structure_is_by_analogy": true}], "energy_above_that_mixture_meV_per_atom": -1}, "structure": {"cell": {"a": 6.031}, "sites": [["Rh", "4a", 0, 0, 0], ["Ir", "4b", 0.5, 0.5, 0.5], ["Ga", "8c", 0.25, 0.25, 0.25]], "relaxed_in": "r²SCAN", "before_relaxation": {"source": "a calculated one from the Open Quantum Materials Database", "space_group": "Fm-3m", "cell": {"a": 6.094}, "sites": [["Rh", "4a", 0, 0, 0], ["Ir", "4b", 0.5, 0.5, 0.5], ["Ga", "8c", 0.25, 0.25, 0.25]]}}, "notes_on_the_results": {"notes": ["The IrGa in the mixture lies 11 meV per atom below a measured form, which is in space group Pm-3m (COD 1523837).", "No lower state came from starting with parallel or opposed spins."]}, "run_times": {"relaxation_and_ground_state": ["The learned potential PET-MAD, first guess at the structure, which DFT may not use (4 atoms): 10 s on 4 vCPUs (Intel Xeon).", "Our DFT code, r²SCAN single point, 7 runs: from 4 s (4 atoms, 8×8×8 k-mesh, spin-polarised, light settings) to 13 s (8 atoms, 256 k-points, spin-polarised, light settings) on 4 vCPUs (AMD EPYC), summing to 55 s.", "Our DFT code, r²SCAN relaxation, 2 runs (4 atoms, 4 steps): 8 s (16×16×16 k-mesh) and 9 s (9×9×9 k-mesh) on 4 vCPUs (AMD EPYC).", "Our DFT code, r²SCAN single point with band energies (4 atoms, 9×9×9 k-mesh, bands at 145 k-points): 9 s on 4 vCPUs (AMD EPYC).", "Our DFT code, r²SCAN single point with density of states (4 atoms, 14×14×14 k-mesh): 5 s on 4 vCPUs (AMD EPYC).", "Our DFT code, r²SCAN+SOC single point with density of states (4 atoms, 14×14×14 k-mesh): 9 s on 16 vCPUs (AMD EPYC).", "Together these used 8.8 vCPU-minutes."]}}